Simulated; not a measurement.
{"formula": "AgBi2TeO8", "space_group": "C2/m", "property": "magnetic ground state among collinear orders", "method": {"name": "r²SCAN", "program": "dft", "known_error": "On oxides and halides that come out as metals without a U in our tests, it told rightly whether a magnet has a net moment or is an antiferromagnet in 25 of 44, and gave moments to 32 of 38 that have no magnetic order. Its competing phases and elements may have used any of our builds. Put on one zero, their energies agreed within 0.13 meV per atom in nine of ten, but about one magnetic run in fifty ended in another state."}, "notes": ["The values leave out spin–orbit coupling."], "values": {"magnetic_order": "none", "kind_of_order_is_decided_in_this_method": true, "net_moment_μB_per_formula_unit": 0.0}, "structure": {"cell": {"a": 7.071, "b": 6.807, "c": 6.977, "beta": 95.6}, "sites": [["Ag", "2a", 0, 0, 0], ["Bi", "4i", 0.4853, 0, 0.2476], ["Te", "2c", 0, 0, 0.5], ["O", "4g", 0, 0.2977, 0], ["O", "4h", 0, 0.2867, 0.5], ["O", "4i", 0.1559, 0, 0.2791], ["O", "4i", 0.207, 0, 0.6954]], "relaxed_in": "r²SCAN", "starting_structure": "a calculated one from the Alexandria database"}, "ground_state": {"method": "r²SCAN", "program": "dft", "energy_above_hull_meV_per_atom": 104}, "notes_on_the_results": {"notes": ["No lower state came from starting with parallel or opposed spins."]}}